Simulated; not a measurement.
{"series": "on Si(100)-(2×1), with one H on each dimer atom: SiH₂L₂ binds at Si–H and loses L as HL", "what_changes": "the ligand L", "about": "These values are gathered from the members' own records, and the series may have further members that aren't given here. A pair of members is compared in the methods that have both. The methods disagree on it if two put it in opposite orders, each by more than any stated margin, and it's otherwise too close to tell if one is within that margin. Signs are counted likewise. A percentage is null where the mean size is within the margin. Agreement between methods doesn't show that they're right.", "quantities": [{"quantity": "the barrier from the lowest earlier minimum on the surface to the saddle, in eV", "methods_and_checks": ["Plane-wave PAW DFT on slabs in VASP 6.6.1, with no zero-point terms. A learned potential proposed the structures, r²SCAN+rVV10 converged them, and any other method is a single point on those. This sort of step hasn't been checked against measurements. Where 17 of our saddles' energies from the gas were set against experiments, mostly for small molecules on silicon and metals, r²SCAN+rVV10 was off by 0.38 eV on average (70% of their mean size), and too low in 16. On the same structures the error was 0.30 eV (55%) in rev-vdW-DF2, 0.28 eV (51%) in RPBE. These checks, and any counts of repeated searches, are from calculations in our DFT code, another code. On our DFT code's structures for 81 cases, VASP's barriers and energies differed from that code's by a mean 0.016 eV in r²SCAN+rVV10 (1.4% of their mean size), by 0.009 eV or less in HSE06-D3(BJ) and RPBE (under 1%), and by 0.031 eV in rev-vdW-DF2 (3%). In the 38 quickest of 64 cases that were repeated whole, r²SCAN+rVV10's values differed by a median 0.013 eV (1%). But three of those searches ended with another path or site, and had values up to fourfold, or 1.5 eV, apart. RPBE has no dispersion term, so can put a state that dispersion binds, as it does a large adsorbed molecule, far too high. The methods' agreement is therefore also counted without it. A value “on a cluster” is a hybrid's on the slab, corrected to the named method on a cluster that is cut from it, and so isn't independent of that hybrid's."], "members": [{"member": "NHtBu", "note": "Its value was withheld."}, {"member": "NMe₂", "note": "Its own record lists a doubt.", "r²SCAN+rVV10": 1.01, "CCSD(T) on a cluster": 1.11, "HSE06-D3(BJ)": 0.9, "rev-vdW-DF2": 0.92, "RPBE": 0.8, "ωB97M-V on a cluster": 1.11}, {"member": "SiH₃", "r²SCAN+rVV10": 2.24, "CCSD(T) on a cluster": 2.61, "HSE06-D3(BJ)": 2.24, "rev-vdW-DF2": 2.14, "RPBE": 2.32, "ωB97M-V on a cluster": 2.55}], "agreement": {"margin": 0.03, "all methods but CCSD(T) on a cluster and RPBE and ωB97M-V on a cluster": {"on_each_member's_sign": {"agree": 2, "disagree": 0}, "on_each_pair's_order": {"agree": 1, "disagree": 0}}, "all methods": {"on_each_member's_sign": {"agree": 2, "disagree": 0}, "on_each_pair's_order": {"agree": 1, "disagree": 0}}, "HSE06-D3(BJ) against r²SCAN+rVV10": {"on_each_member's_sign": {"agree": 2, "disagree": 0}, "on_each_pair's_order": {"agree": 1, "disagree": 0}, "mean_difference": -0.055, "mean_absolute_difference_as_percent_of_the_mean_size": 3.4, "mean_absolute_difference_in_changes_between_members_as_percent_of_their_mean_size": 8.9}, "rev-vdW-DF2 against r²SCAN+rVV10": {"on_each_member's_sign": {"agree": 2, "disagree": 0}, "on_each_pair's_order": {"agree": 1, "disagree": 0}, "mean_difference": -0.095, "mean_absolute_difference_as_percent_of_the_mean_size": 5.8, "mean_absolute_difference_in_changes_between_members_as_percent_of_their_mean_size": 0.8}, "CCSD(T) on a cluster against r²SCAN+rVV10": {"on_each_member's_sign": {"agree": 2, "disagree": 0}, "on_each_pair's_order": {"agree": 1, "disagree": 0}, "mean_difference": 0.235, "mean_absolute_difference_as_percent_of_the_mean_size": 14.5, "mean_absolute_difference_in_changes_between_members_as_percent_of_their_mean_size": 22.0}, "RPBE against r²SCAN+rVV10": {"on_each_member's_sign": {"agree": 2, "disagree": 0}, "on_each_pair's_order": {"agree": 1, "disagree": 0}, "mean_difference": -0.065, "mean_absolute_difference_as_percent_of_the_mean_size": 8.9, "mean_absolute_difference_in_changes_between_members_as_percent_of_their_mean_size": 23.6}, "ωB97M-V on a cluster against r²SCAN+rVV10": {"on_each_member's_sign": {"agree": 2, "disagree": 0}, "on_each_pair's_order": {"agree": 1, "disagree": 0}, "mean_difference": 0.205, "mean_absolute_difference_as_percent_of_the_mean_size": 12.6, "mean_absolute_difference_in_changes_between_members_as_percent_of_their_mean_size": 17.1}}}, {"quantity": "the largest rise on the whole way from the reactants to the products, any desorption included, in eV", "methods_and_checks": ["Plane-wave PAW DFT on slabs in VASP 6.6.1, with no zero-point terms. A learned potential proposed the structures, r²SCAN+rVV10 converged them, and any other method is a single point on those. This sort of step hasn't been checked against measurements. Where 17 of our saddles' energies from the gas were set against experiments, mostly for small molecules on silicon and metals, r²SCAN+rVV10 was off by 0.38 eV on average (70% of their mean size), and too low in 16. On the same structures the error was 0.30 eV (55%) in rev-vdW-DF2, 0.28 eV (51%) in RPBE. These checks, and any counts of repeated searches, are from calculations in our DFT code, another code. On our DFT code's structures for 81 cases, VASP's barriers and energies differed from that code's by a mean 0.016 eV in r²SCAN+rVV10 (1.4% of their mean size), by 0.009 eV or less in HSE06-D3(BJ) and RPBE (under 1%), and by 0.031 eV in rev-vdW-DF2 (3%). In the 38 quickest of 64 cases that were repeated whole, r²SCAN+rVV10's values differed by a median 0.013 eV (1%). But three of those searches ended with another path or site, and had values up to fourfold, or 1.5 eV, apart. RPBE has no dispersion term, so can put a state that dispersion binds, as it does a large adsorbed molecule, far too high. The methods' agreement is therefore also counted without it. A value “on a cluster” is a hybrid's on the slab, corrected to the named method on a cluster that is cut from it, and so isn't independent of that hybrid's."], "members": [{"member": "NHtBu", "note": "Its value was withheld."}, {"member": "NMe₂", "note": "Its own record lists a doubt.", "r²SCAN+rVV10": 1.01, "CCSD(T) on a cluster": 1.11, "HSE06-D3(BJ)": 0.9, "rev-vdW-DF2": 0.92, "RPBE": 1.3, "ωB97M-V on a cluster": 1.11}, {"member": "SiH₃", "r²SCAN+rVV10": 2.24, "CCSD(T) on a cluster": 2.61, "HSE06-D3(BJ)": 2.24, "rev-vdW-DF2": 2.14, "RPBE": 2.75, "ωB97M-V on a cluster": 2.55}], "agreement": {"margin": 0.03, "all methods but CCSD(T) on a cluster and RPBE and ωB97M-V on a cluster": {"on_each_member's_sign": {"agree": 2, "disagree": 0}, "on_each_pair's_order": {"agree": 1, "disagree": 0}}, "all methods": {"on_each_member's_sign": {"agree": 2, "disagree": 0}, "on_each_pair's_order": {"agree": 1, "disagree": 0}}, "HSE06-D3(BJ) against r²SCAN+rVV10": {"on_each_member's_sign": {"agree": 2, "disagree": 0}, "on_each_pair's_order": {"agree": 1, "disagree": 0}, "mean_difference": -0.055, "mean_absolute_difference_as_percent_of_the_mean_size": 3.4, "mean_absolute_difference_in_changes_between_members_as_percent_of_their_mean_size": 8.9}, "rev-vdW-DF2 against r²SCAN+rVV10": {"on_each_member's_sign": {"agree": 2, "disagree": 0}, "on_each_pair's_order": {"agree": 1, "disagree": 0}, "mean_difference": -0.095, "mean_absolute_difference_as_percent_of_the_mean_size": 5.8, "mean_absolute_difference_in_changes_between_members_as_percent_of_their_mean_size": 0.8}, "CCSD(T) on a cluster against r²SCAN+rVV10": {"on_each_member's_sign": {"agree": 2, "disagree": 0}, "on_each_pair's_order": {"agree": 1, "disagree": 0}, "mean_difference": 0.235, "mean_absolute_difference_as_percent_of_the_mean_size": 14.5, "mean_absolute_difference_in_changes_between_members_as_percent_of_their_mean_size": 22.0}, "RPBE against r²SCAN+rVV10": {"on_each_member's_sign": {"agree": 2, "disagree": 0}, "on_each_pair's_order": {"agree": 1, "disagree": 0}, "mean_difference": 0.4, "mean_absolute_difference_as_percent_of_the_mean_size": 24.6, "mean_absolute_difference_in_changes_between_members_as_percent_of_their_mean_size": 17.9}, "ωB97M-V on a cluster against r²SCAN+rVV10": {"on_each_member's_sign": {"agree": 2, "disagree": 0}, "on_each_pair's_order": {"agree": 1, "disagree": 0}, "mean_difference": 0.205, "mean_absolute_difference_as_percent_of_the_mean_size": 12.6, "mean_absolute_difference_in_changes_between_members_as_percent_of_their_mean_size": 17.1}}}, {"quantity": "the saddle's energy from the gas, in eV", "methods_and_checks": ["Plane-wave PAW DFT on slabs in VASP 6.6.1, with no zero-point terms. A learned potential proposed the structures, r²SCAN+rVV10 converged them, and any other method is a single point on those. This sort of step hasn't been checked against measurements. Where 17 of our saddles' energies from the gas were set against experiments, mostly for small molecules on silicon and metals, r²SCAN+rVV10 was off by 0.38 eV on average (70% of their mean size), and too low in 16. On the same structures the error was 0.30 eV (55%) in rev-vdW-DF2, 0.28 eV (51%) in RPBE. These checks, and any counts of repeated searches, are from calculations in our DFT code, another code. On our DFT code's structures for 81 cases, VASP's barriers and energies differed from that code's by a mean 0.016 eV in r²SCAN+rVV10 (1.4% of their mean size), by 0.009 eV or less in HSE06-D3(BJ) and RPBE (under 1%), and by 0.031 eV in rev-vdW-DF2 (3%). In the 38 quickest of 64 cases that were repeated whole, r²SCAN+rVV10's values differed by a median 0.013 eV (1%). But three of those searches ended with another path or site, and had values up to fourfold, or 1.5 eV, apart. RPBE has no dispersion term, so can put a state that dispersion binds, as it does a large adsorbed molecule, far too high. The methods' agreement is therefore also counted without it. A value “on a cluster” is a hybrid's on the slab, corrected to the named method on a cluster that is cut from it, and so isn't independent of that hybrid's."], "members": [{"member": "NHtBu", "note": "Its value was withheld."}, {"member": "NMe₂", "note": "Its own record lists a doubt.", "r²SCAN+rVV10": 0.5, "CCSD(T) on a cluster": 0.49, "HSE06-D3(BJ)": 0.26, "rev-vdW-DF2": 0.4, "RPBE": 1.3, "ωB97M-V on a cluster": 0.48}, {"member": "SiH₃", "r²SCAN+rVV10": 1.79, "CCSD(T) on a cluster": 2.0, "HSE06-D3(BJ)": 1.57, "rev-vdW-DF2": 1.63, "RPBE": 2.75, "ωB97M-V on a cluster": 1.92}], "agreement": {"margin": 0.03, "all methods but CCSD(T) on a cluster and RPBE and ωB97M-V on a cluster": {"on_each_member's_sign": {"agree": 2, "disagree": 0}, "on_each_pair's_order": {"agree": 1, "disagree": 0}}, "all methods": {"on_each_member's_sign": {"agree": 2, "disagree": 0}, "on_each_pair's_order": {"agree": 1, "disagree": 0}}, "HSE06-D3(BJ) against r²SCAN+rVV10": {"on_each_member's_sign": {"agree": 2, "disagree": 0}, "on_each_pair's_order": {"agree": 1, "disagree": 0}, "mean_difference": -0.23, "mean_absolute_difference_as_percent_of_the_mean_size": 20.1, "mean_absolute_difference_in_changes_between_members_as_percent_of_their_mean_size": 1.6}, "rev-vdW-DF2 against r²SCAN+rVV10": {"on_each_member's_sign": {"agree": 2, "disagree": 0}, "on_each_pair's_order": {"agree": 1, "disagree": 0}, "mean_difference": -0.13, "mean_absolute_difference_as_percent_of_the_mean_size": 11.4, "mean_absolute_difference_in_changes_between_members_as_percent_of_their_mean_size": 4.7}, "CCSD(T) on a cluster against r²SCAN+rVV10": {"on_each_member's_sign": {"agree": 2, "disagree": 0}, "on_each_pair's_order": {"agree": 1, "disagree": 0}, "mean_difference": 0.1, "mean_absolute_difference_as_percent_of_the_mean_size": 9.6, "mean_absolute_difference_in_changes_between_members_as_percent_of_their_mean_size": 17.1}, "RPBE against r²SCAN+rVV10": {"on_each_member's_sign": {"agree": 2, "disagree": 0}, "on_each_pair's_order": {"agree": 1, "disagree": 0}, "mean_difference": 0.88, "mean_absolute_difference_as_percent_of_the_mean_size": 76.9, "mean_absolute_difference_in_changes_between_members_as_percent_of_their_mean_size": 12.4}, "ωB97M-V on a cluster against r²SCAN+rVV10": {"on_each_member's_sign": {"agree": 2, "disagree": 0}, "on_each_pair's_order": {"agree": 1, "disagree": 0}, "mean_difference": 0.055, "mean_absolute_difference_as_percent_of_the_mean_size": 6.6, "mean_absolute_difference_in_changes_between_members_as_percent_of_their_mean_size": 11.6}}}, {"quantity": "the adsorption energy, in eV", "methods_and_checks": ["Plane-wave PAW DFT on slabs in VASP 6.6.1, with no zero-point terms. A learned potential proposed the structures, r²SCAN+rVV10 converged them, and any other method is a single point on those. This sort of step hasn't been checked against measurements. Where 17 of our saddles' energies from the gas were set against experiments, mostly for small molecules on silicon and metals, r²SCAN+rVV10 was off by 0.38 eV on average (70% of their mean size), and too low in 16. On the same structures the error was 0.30 eV (55%) in rev-vdW-DF2, 0.28 eV (51%) in RPBE. These checks, and any counts of repeated searches, are from calculations in our DFT code, another code. On our DFT code's structures for 81 cases, VASP's barriers and energies differed from that code's by a mean 0.016 eV in r²SCAN+rVV10 (1.4% of their mean size), by 0.009 eV or less in HSE06-D3(BJ) and RPBE (under 1%), and by 0.031 eV in rev-vdW-DF2 (3%). In the 38 quickest of 64 cases that were repeated whole, r²SCAN+rVV10's values differed by a median 0.013 eV (1%). But three of those searches ended with another path or site, and had values up to fourfold, or 1.5 eV, apart. RPBE has no dispersion term, so can put a state that dispersion binds, as it does a large adsorbed molecule, far too high. The methods' agreement is therefore also counted without it. A value “on a cluster” is a hybrid's on the slab, corrected to the named method on a cluster that is cut from it, and so isn't independent of that hybrid's."], "members": [{"member": "NHtBu", "note": "Its own record lists a doubt.", "r²SCAN+rVV10": -0.56, "HSE06-D3(BJ)": -0.71, "rev-vdW-DF2": -0.6, "RPBE": 0.39, "ωB97M-V on a cluster": -0.68}, {"member": "NMe₂", "note": "Its own record lists a doubt.", "r²SCAN+rVV10": -0.51, "CCSD(T) on a cluster": -0.62, "HSE06-D3(BJ)": -0.64, "rev-vdW-DF2": -0.53, "RPBE": 0.49, "ωB97M-V on a cluster": -0.63}, {"member": "SiH₃", "r²SCAN+rVV10": -0.45, "CCSD(T) on a cluster": -0.61, "HSE06-D3(BJ)": -0.67, "rev-vdW-DF2": -0.51, "RPBE": 0.43, "ωB97M-V on a cluster": -0.63}], "agreement": {"margin": 0.03, "all methods but RPBE and ωB97M-V on a cluster and CCSD(T) on a cluster": {"on_each_member's_sign": {"agree": 3, "disagree": 0}, "on_each_pair's_order": {"agree": 2, "disagree": 0, "too_close_to_tell": 1}}, "all methods": {"on_each_member's_sign": {"agree": 0, "disagree": 3}, "on_each_pair's_order": {"agree": 2, "disagree": 1}}, "HSE06-D3(BJ) against r²SCAN+rVV10": {"on_each_member's_sign": {"agree": 3, "disagree": 0}, "on_each_pair's_order": {"agree": 2, "disagree": 0, "too_close_to_tell": 1}, "mean_difference": -0.167, "mean_absolute_difference_as_percent_of_the_mean_size": 32.9, "mean_absolute_difference_in_changes_between_members_as_percent_of_their_mean_size": 81.8}, "rev-vdW-DF2 against r²SCAN+rVV10": {"on_each_member's_sign": {"agree": 3, "disagree": 0}, "on_each_pair's_order": {"agree": 2, "disagree": 0, "too_close_to_tell": 1}, "mean_difference": -0.04, "mean_absolute_difference_as_percent_of_the_mean_size": 7.9, "mean_absolute_difference_in_changes_between_members_as_percent_of_their_mean_size": 36.4}, "RPBE against r²SCAN+rVV10": {"on_each_member's_sign": {"agree": 0, "disagree": 3}, "on_each_pair's_order": {"agree": 2, "disagree": 1}, "mean_difference": 0.943, "mean_absolute_difference_as_percent_of_the_mean_size": 186.2, "mean_absolute_difference_in_changes_between_members_as_percent_of_their_mean_size": 109.1}, "ωB97M-V on a cluster against r²SCAN+rVV10": {"on_each_member's_sign": {"agree": 3, "disagree": 0}, "on_each_pair's_order": {"agree": 2, "disagree": 0, "too_close_to_tell": 1}, "mean_difference": -0.14, "mean_absolute_difference_as_percent_of_the_mean_size": 27.6, "mean_absolute_difference_in_changes_between_members_as_percent_of_their_mean_size": 54.5}, "CCSD(T) on a cluster against r²SCAN+rVV10": {"on_each_member's_sign": {"agree": 2, "disagree": 0}, "on_each_pair's_order": {"agree": 0, "disagree": 0, "too_close_to_tell": 1}, "mean_difference": -0.135, "mean_absolute_difference_as_percent_of_the_mean_size": 28.1, "mean_absolute_difference_in_changes_between_members_as_percent_of_their_mean_size": 83.3}}}, {"quantity": "the reaction energy, in eV", "methods_and_checks": ["Plane-wave PAW DFT on slabs in VASP 6.6.1, with no zero-point terms. A learned potential proposed the structures, r²SCAN+rVV10 converged them, and any other method is a single point on those. This sort of step hasn't been checked against measurements. Where 17 of our saddles' energies from the gas were set against experiments, mostly for small molecules on silicon and metals, r²SCAN+rVV10 was off by 0.38 eV on average (70% of their mean size), and too low in 16. On the same structures the error was 0.30 eV (55%) in rev-vdW-DF2, 0.28 eV (51%) in RPBE. These checks, and any counts of repeated searches, are from calculations in our DFT code, another code. On our DFT code's structures for 81 cases, VASP's barriers and energies differed from that code's by a mean 0.016 eV in r²SCAN+rVV10 (1.4% of their mean size), by 0.009 eV or less in HSE06-D3(BJ) and RPBE (under 1%), and by 0.031 eV in rev-vdW-DF2 (3%). In the 38 quickest of 64 cases that were repeated whole, r²SCAN+rVV10's values differed by a median 0.013 eV (1%). But three of those searches ended with another path or site, and had values up to fourfold, or 1.5 eV, apart. RPBE has no dispersion term, so can put a state that dispersion binds, as it does a large adsorbed molecule, far too high. The methods' agreement is therefore also counted without it. A value “on a cluster” is a hybrid's on the slab, corrected to the named method on a cluster that is cut from it, and so isn't independent of that hybrid's."], "members": [{"member": "NHtBu", "note": "Its own record lists a doubt.", "r²SCAN+rVV10": 0.16, "HSE06-D3(BJ)": -0.06, "rev-vdW-DF2": 0.07, "RPBE": 0.27}, {"member": "NMe₂", "note": "Its own record lists a doubt.", "r²SCAN+rVV10": 0.24, "CCSD(T) on a cluster": 0.21, "HSE06-D3(BJ)": 0.02, "rev-vdW-DF2": 0.17, "RPBE": 0.41, "ωB97M-V on a cluster": 0.24}, {"member": "SiH₃", "r²SCAN+rVV10": -0.38, "CCSD(T) on a cluster": -0.55, "HSE06-D3(BJ)": -0.54, "rev-vdW-DF2": -0.44, "RPBE": 0.09, "ωB97M-V on a cluster": -0.52}], "agreement": {"margin": 0.03, "all methods but RPBE and CCSD(T) on a cluster and ωB97M-V on a cluster": {"on_each_member's_sign": {"agree": 1, "disagree": 1, "too_close_to_tell": 1}, "on_each_pair's_order": {"agree": 3, "disagree": 0}}, "all methods": {"on_each_member's_sign": {"agree": 0, "disagree": 2, "too_close_to_tell": 1}, "on_each_pair's_order": {"agree": 3, "disagree": 0}}, "HSE06-D3(BJ) against r²SCAN+rVV10": {"on_each_member's_sign": {"agree": 1, "disagree": 1, "too_close_to_tell": 1}, "on_each_pair's_order": {"agree": 3, "disagree": 0}, "mean_difference": -0.2, "mean_absolute_difference_as_percent_of_the_mean_size": 76.9, "mean_absolute_difference_in_changes_between_members_as_percent_of_their_mean_size": 9.7}, "rev-vdW-DF2 against r²SCAN+rVV10": {"on_each_member's_sign": {"agree": 3, "disagree": 0}, "on_each_pair's_order": {"agree": 3, "disagree": 0}, "mean_difference": -0.0733, "mean_absolute_difference_as_percent_of_the_mean_size": 28.2, "mean_absolute_difference_in_changes_between_members_as_percent_of_their_mean_size": 4.8}, "RPBE against r²SCAN+rVV10": {"on_each_member's_sign": {"agree": 2, "disagree": 1}, "on_each_pair's_order": {"agree": 3, "disagree": 0}, "mean_difference": 0.25, "mean_absolute_difference_as_percent_of_the_mean_size": 96.2, "mean_absolute_difference_in_changes_between_members_as_percent_of_their_mean_size": 58.1}, "CCSD(T) on a cluster against r²SCAN+rVV10": {"on_each_member's_sign": {"agree": 2, "disagree": 0}, "on_each_pair's_order": {"agree": 1, "disagree": 0}, "mean_difference": -0.1, "mean_absolute_difference_as_percent_of_the_mean_size": 32.3, "mean_absolute_difference_in_changes_between_members_as_percent_of_their_mean_size": 22.6}, "ωB97M-V on a cluster against r²SCAN+rVV10": {"on_each_member's_sign": {"agree": 2, "disagree": 0}, "on_each_pair's_order": {"agree": 1, "disagree": 0}, "mean_difference": -0.07, "mean_absolute_difference_as_percent_of_the_mean_size": 22.6, "mean_absolute_difference_in_changes_between_members_as_percent_of_their_mean_size": 22.6}}}]}